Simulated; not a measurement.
{"formula": "K2Lu(CO3)(PO4)", "space_group": "P2_1/m", "property": "relaxed structure and formation energy", "method": {"name": "r²SCAN", "program": "dft", "known_error": "On oxides and halides in our tests, it missed measured formation enthalpies by 0.07 eV per atom and volumes by 1% on average. Its competing phases and elements may have used any of our builds. Put on one zero, their energies agreed within 0.13 meV per atom in nine of ten, but about one magnetic run in fifty ended in another state."}, "notes": ["The hull is built from a list of measured and predicted phases of these elements, in the same method. Most of those were relaxed by a learned potential and then loosely by DFT, which in a few left the potential's cell as it was.", "A label such as O1 counts that element's sites, in the structure's order.", "Our list of phases has no other structure of this formula, so none was compared.", "The relaxed crystal is itself among the listed phases, one from the Materials Project.", "The gap in r²SCAN is typically 20 to 30% too narrow, by our tests."], "values": {"formation_energy_eV_per_atom": -2.551, "energy_above_hull_meV_per_atom": 42, "cohesive_energy_eV_per_atom": 5.63, "band_gap_eV": 5.06, "gap_is_direct": false, "least_direct_gap_eV": 5.12, "density_g_per_cm3": 3.45, "volume_Å3_per_atom": 16.37, "magnetic_order": "none", "dimensions_of_bonding": 3, "is_polar": false, "nearest_neighbours_Å": {"C–O": 1.24, "P–O": 1.54, "Lu–O": 2.18, "K–O": 2.58}, "neighbours": {"K": "7 O at 2.58 to 3.36 Å and 1 K at 3.22 Å [1 more O at 3.95 Å]", "Lu": "6 O at 2.18 to 2.29 Å", "C": "3 O (1 at 1.24, 1 at 1.30 and 1 at 1.32 Å)", "P": "4 O (2 at 1.54 and 2 at 1.55 Å)", "O1 and O3": "1 C at 1.30 to 1.32 Å, 1 Lu at 2.22 to 2.29 Å and 2 K at 2.58 to 2.62 Å", "O2": "1 C at 1.24 Å and 2 K at 2.58 Å", "O4 and O5": "1 P at 1.55 Å, 1 Lu at 2.18 to 2.19 Å and 2 K at 2.82 to 3.00 Å", "O6": "1 P at 1.54 Å, 1 Lu at 2.23 Å and 2 K at 2.98 and 3.36 Å"}, "shortest_distances_of_other_pairs_Å": {"K–C": 3.51, "K–Lu": 3.57, "K–P": 3.74}, "lowest_mixture_of_other_formulas": [{"formula": "K3Lu(PO4)2", "space_group": "P2_1/m", "share_of_atoms": 0.583, "formation_energy_eV_per_atom": -2.806, "structure_is_from": "the Materials Project"}, {"formula": "KLu(CO3)2", "space_group": "C2/c", "share_of_atoms": 0.417, "formation_energy_eV_per_atom": -2.293, "structure_is_from": "the Materials Project"}], "energy_above_that_mixture_meV_per_atom": 42}, "structure": {"cell": {"a": 5.648, "b": 6.985, "c": 9.956, "beta": 89.86}, "sites": [["K", "4f", 0.2552, 0.0196, 0.219], ["Lu", "2e", 0.2075, 0.25, 0.6255], ["C", "2e", 0.2597, 0.25, 0.8937], ["P", "2e", 0.715, 0.25, 0.4343], ["O", "2e", 0.0513, 0.25, 0.838], ["O", "2e", 0.2927, 0.25, 0.0172], ["O", "2e", 0.436, 0.25, 0.8068], ["O", "2e", 0.4413, 0.25, 0.4504], ["O", "2e", 0.8307, 0.25, 0.5754], ["O", "4f", 0.2078, 0.5683, 0.6413]], "relaxed_in": "r²SCAN", "before_relaxation": {"source": "a calculated one from the Materials Project", "space_group": "P2_1/m", "cell": {"a": 5.787, "b": 7.041, "c": 9.889, "beta": 91.61}, "sites": [["K", "4f", 0.2459, 0.0131, 0.2271], ["Lu", "2e", 0.2228, 0.25, 0.6365], ["C", "2e", 0.2705, 0.25, 0.9076], ["P", "2e", 0.7128, 0.25, 0.4307], ["O", "2e", 0.0653, 0.25, 0.8457], ["O", "2e", 0.2999, 0.25, 0.034], ["O", "2e", 0.446, 0.25, 0.8233], ["O", "2e", 0.451, 0.25, 0.4673], ["O", "2e", 0.8635, 0.25, 0.565], ["O", "4f", 0.2354, 0.5673, 0.6506]]}}, "notes_on_the_results": {"notes": ["DFT reaches this structure both by itself and after a learned potential has taken the relaxation's first steps. No distortion of lower symmetry was looked for, except any that an order of spins or orbitals brings, so the crystal may be unstable against one.", "Through its 6 O, Lu shares an edge with 1 C, and corners with 4 P. Through its 3 O, C shares an edge with 1 Lu. Through its 4 O, P shares corners with 4 Lu. That count leaves out K.", "The formation energy is relative to bcc K, hcp Lu (ferromagnetic in r²SCAN, unlike the real metal; the moments lower that metal by about 25 meV per Lu atom), graphite, black P (measured enthalpies usually start from red P or else from white P, which lies higher) and O₂ molecules.", "No moments survive from a start with parallel spins.", "The band gap is indirect, from the zone-boundary point k = (0.5, 0, 0) to Γ. The least direct gap lies at Γ. Here k is in the reciprocal axes of the conventional cell."]}, "run_times": {"relaxation_and_ground_state": ["The learned potential PET-MAD, first guess at the structure, which DFT may not use (24 atoms): 17 s on 4 vCPUs (Intel Xeon).", "r²SCAN single point, 2 runs (24 atoms, 24 k-points, spin-polarised): 32 to 33 s each on 4 vCPUs (Intel Xeon).", "r²SCAN single point (24 atoms, 96 k-points): 16 s on 16 vCPUs (Intel Xeon).", "r²SCAN relaxation, 2 runs (24 atoms): 8 s (18 k-points, 6 steps) and 12 s (24 k-points, 7 steps) on 16 vCPUs (Intel Xeon).", "r²SCAN single point with band energies (24 atoms, 24 k-points, bands at 70 k-points): 14 s on 16 vCPUs (Intel Xeon).", "r²SCAN single point with band energies (24 atoms, 24 k-points, bands at 10 k-points): 17 s on 4 vCPUs (Intel Xeon).", "Together these used 20 vCPU-minutes."]}}